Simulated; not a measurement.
{"formula": "Hf2Co12B7", "space_group": "P-6", "property": "Bader charges", "method": {"name": "r²SCAN, with Bader's analysis of the density", "program": "our DFT code", "known_error": "In our tests on over 100 crystals, our DFT code's and VASP's mean charges of an element differed by 0.01 e in the median, and by about 0.3 e at most, in perchlorates, where our DFT code's match a calculation with all the electrons."}, "notes": ["Sites are numbered by element in the order of the structure's list, and are given only where an element's atoms differ by 0.05 e or more.", "A Bader charge is not an oxidation state: in a salt it's usually smaller, and in an alloy it also counts how the atoms share the space.", "Our own script averages the atoms' charges, and gives any maximum of the density on a bond between two like atoms of a non-metal or metalloid to those atoms.", "Electrons between the atoms, as in an electride, count as an atom's unless the density has a maximum there.", "The values leave out spin–orbit coupling.", "The remaining notes are on the crystal's structure and ground state.", "r²SCAN puts the magnetic metals Cr, Fe and Co too low in energy beside many of their compounds, so one that has been made can seem unstable, most of all where that element is among its competing phases.", "r²SCAN can give a metal moments that are too large, or that the real one lacks, and can choose the wrong order."], "caution": "The crystal's structure or ground state is in some doubt; see the notes after the results.", "structure": {"cell": {"a": 8.246, "c": 3.336}, "sites": [["Hf", "1a", 0, 0, 0], ["Hf", "1d", "1/3", "2/3", 0.5], ["Co", "3j", 0.0935, 0.3915, 0], ["Co", "3j", 0.3911, 0.2182, 0], ["Co", "3k", 0.0574, 0.7711, 0.5], ["Co", "3k", 0.5458, 0.1183, 0.5], ["B", "1e", "2/3", "1/3", 0], ["B", "3j", 0.0816, 0.6316, 0], ["B", "3k", 0.2674, 0.0504, 0.5]], "relaxed_in": "r²SCAN", "starting_structure": "a calculated one from the Alexandria database"}, "values": {"mean_charges_e": {"Hf": 1.88, "Co": -0.04, "B": -0.47}, "charges_of_unlike_sites_e": {"Co1": -0.15, "Co2": -0.09, "Co3": -0.18, "Co4": 0.28, "B1": -0.28, "B2": -0.49, "B3": -0.52}, "mean_basin_volumes_Å3": {"Hf": 11.4, "Co": 9.8, "B": 7.9}}, "ground_state": {"method": "r²SCAN", "program": "our DFT code", "energy_above_hull_meV_per_atom": 84, "magnetic_order": "antiferromagnetic", "kind_of_order_is_decided_in_this_method": false}, "notes_on_the_results": {"notes": ["The remaining notes are on the crystal's structure and ground state.", "The magnetic order is undecided, since the lowest states are too close to rank with confidence."]}, "run_times": {"this_property": ["Our DFT code, r²SCAN single point with Bader charges (42 atoms, 270 k-points, spin-polarised): 35 min on 16 vCPUs (Intel Xeon)."]}}